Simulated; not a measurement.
{"material": "amorphous SiO₂/largely crystalline HfO₂ with an oxide layer of 75% Li and 25% Th", "family": "dipole layers between amorphous silica and largely crystalline hafnia", "design": {"dopant": "Th", "codopant": "Li", "share": 75}, "added_cations_1e14_per_cm2": {"Li": 5.44, "Th": 1.81}, "method": "Learned potentials made this structure. NEP89 quenched the two films, and PET-MAD relaxed them, and then, with every mass set to 25 u, melted the middle of the stack at 5000 K, held it at 3200 K for 4.5 ps, cooled it to 1400 K in 9 ps and then to 100 K, and relaxed it. r²SCAN at 500 eV (PAW, Γ point, dipole correction) then relaxed it for up to 12 steps, towards 0.12 eV/Å. Atoms tagged 0 stayed where the potentials put them, and those tagged 2 moved as one body. The undoped stacks' and crystalline oxides' values were calculated beforehand in the DFT code, with the same PAW files. A threshold shift is the vacuum step of a blank, which is the same stack with a layer of HfO₂, less this stack's.", "check_against_measurements": "This method missed its check: for six elements, differences between mean shifts were 0.32 V off, where 0.25 was allowed and predicting no change gives 0.44. That supports a large change's direction, and not its size. The other quantities are unchecked. No measured shift was compared for Li. No measured shift was compared for Th.", "limits": "There is no silicon channel, gate metal or fixed charge, and the layer was put at the interface by hand. The potentials have no explicit long-range electrostatics. PET-MAD's energies favour large dipoles more than r²SCAN's do, so it probably exaggerates differences between layers. The slab's free faces can set its gap. The melt's height is fixed by an assumed volume for each oxide, which the added thickness mostly repeats.", "note": "This is one small glass. Its step scatters from glass to glass by 0.6 to 1.2 V, depending on the layer, so only the mean of many is a prediction. A state's shares are as the DFT code divides it among the atoms, and another division would give other shares.", "zero_of_the_shifts": "The blank only adds HfO₂ to HfO₂, which should shift nothing, yet its vacuum step lies 0.26 ± 0.05 V from that of the stack with no layer, for an unknown cause. So the zero of these shifts is unsure by about that much, and those from the blank were mostly more negative than the measured ones.", "threshold_shift_of_all_cells_V": {"mean": -0.895, "standard_error": 0.072, "cells": 128, "mean_from_the_stack_with_no_layer": -0.631}, "r2SCAN": {"vacuum_step_hafnia_less_silica_eV": -0.981, "slab_gap_eV": 4.308, "highest_filled_state_shares": {"Si": 0.0, "O": 0.9, "Hf": 0.03, "Th": 0.06, "Li": 0.01}, "lowest_empty_state_shares": {"Si": 0.0, "O": 0.39, "Hf": 0.61, "Th": 0.0, "Li": 0.0}, "threshold_shift_V": -1.041, "largest_force_left_eV_per_angstrom": 0.116, "dopants": {"Li": {"effective_coordination_number": 2.72, "oxygen_bond_angstrom": 1.919, "share_of_its_oxygens_on_Si": 0.53, "share_of_its_oxygens_on_Hf": 0.47}, "Th": {"effective_coordination_number": 5.34, "oxygen_bond_angstrom": 2.31, "share_of_its_oxygens_on_Si": 0.33, "share_of_its_oxygens_on_Hf": 0.56}}, "Si_O_Si_bridges": 43, "oxygens_on_one_Si": 10, "O_O_bonds": 0}, "structure_from_the_learned_potentials": {"cell_angstrom": [10.5, 10.5, 28.0], "elements": "Si O O Si O O Si O O O O O O O O O O O Si Si O Si O O O O Si Si O O Si O O Si Si O Si O Si Si O O O O Si Si O O O O O O O Si Si O O O Si Si Si O O Si O O O Si O O O Si O Hf Hf O Hf O O O Hf O O Hf O O O O O O Hf Hf Hf O O O O Hf O Hf Hf O O Hf Hf O O Hf O Hf Hf O Hf O Hf O Hf O O O O O Hf O O Hf O O O Hf O O O O O O O O O O O Hf O Hf O O Th Li Li Li Th O O Li O Li Li O O", "tags": "110110010111001001101111011001000100010100000111100100100011011010001010111222122112212221121211222211121221122221121111221122121121211221221112111111111111111", "positions_angstrom": [[4.236, 10.012, 11.516], [3.493, 6.762, 9.753], [6.627, 9.704, 5.411], [9.976, 0.883, 11.219], [8.482, 0.115, 15.175], [6.718, 4.893, 7.605], [4.509, 2.993, 8.318], [5.872, 2.929, 9.226], [7.6, 8.615, 7.703], [0.68, 1.142, 12.309], [3.565, 8.561, 11.837], [7.471, 9.403, 10.305], [5.556, 5.339, 5.268], [1.045, 4.351, 5.928], [4.302, 9.942, 9.898], [8.348, 3.036, 8.268], [1.243, 9.675, 5.542], [7.48, 4.554, 10.267], [8.845, 9.214, 14.45], [0.204, 8.68, 6.318], [2.501, 6.196, 12.133], [7.401, 9.953, 11.821], [3.343, 0.747, 12.055], [1.333, 7.985, 10.371], [4.457, 6.346, 7.387], [8.45, 0.725, 11.867], [2.713, 7.366, 11.056], [7.862, 9.688, 6.488], [9.864, 2.401, 6.231], [0.401, 4.602, 10.464], [4.021, 10.445, 8.428], [7.293, 3.114, 5.82], [2.915, 6.08, 5.295], [0.651, 3.164, 9.86], [3.371, 5.82, 8.45], [4.822, 3.277, 6.738], [7.117, 3.914, 8.849], [9.326, 7.712, 9.583], [1.555, 5.878, 6.184], [7.022, 5.977, 11.051], [3.652, 4.265, 8.868], [3.831, 10.454, 5.307], [1.917, 5.953, 7.765], [3.85, 1.557, 8.517], [6.113, 4.17, 6.266], [2.152, 1.888, 12.016], [6.823, 6.975, 9.745], [0.065, 9.13, 16.806], [5.788, 10.208, 12.094], [1.891, 1.73, 6.16], [5.171, 9.845, 7.446], [1.981, 2.419, 10.485], [8.015, 0.734, 6.976], [0.844, 2.901, 6.665], [1.07, 9.095, 15.401], [9.223, 9.119, 5.81], [2.683, 10.059, 7.592], [0.941, 3.118, 8.278], [0.147, 8.697, 9.531], [7.768, 8.188, 9.272], [2.395, 0.167, 6.105], [10.469, 9.179, 14.191], [7.959, 9.027, 13.056], [8.362, 2.306, 6.797], [10.303, 10.068, 10.312], [4.749, 7.971, 5.388], [0.517, 7.113, 5.927], [4.431, 6.442, 5.773], [8.282, 6.328, 11.94], [0.293, 8.938, 7.925], [9.906, 2.161, 10.251], [5.069, 9.499, 5.847], [7.541, 5.76, 16.938], [6.183, 2.18, 18.676], [9.09, 0.377, 17.144], [3.615, 9.083, 20.913], [4.732, 7.335, 21.202], [6.097, 0.332, 22.674], [2.187, 7.422, 18.298], [3.613, 5.589, 20.913], [4.73, 0.334, 21.199], [2.064, 10.344, 15.546], [7.415, 7.315, 18.86], [7.396, 9.078, 22.302], [3.615, 2.086, 20.911], [10.176, 7.41, 18.996], [8.865, 5.581, 20.914], [6.141, 2.078, 20.716], [8.54, 0.328, 22.724], [8.49, 7.853, 15.283], [8.776, 7.338, 17.347], [2.147, 9.082, 22.306], [1.067, 5.558, 18.464], [3.291, 3.836, 22.726], [4.605, 3.905, 15.319], [4.916, 3.814, 19.053], [8.54, 3.826, 22.723], [4.73, 3.837, 21.199], [8.545, 7.33, 22.73], [7.392, 2.077, 22.3], [3.586, 0.458, 16.699], [10.162, 2.178, 17.03], [2.47, 2.209, 16.916], [2.144, 2.084, 22.301], [3.48, 7.063, 16.554], [0.848, 3.834, 22.675], [8.866, 9.078, 20.913], [1.109, 9.059, 18.679], [4.859, 5.632, 17.252], [9.984, 7.33, 21.205], [9.98, 3.829, 21.2], [0.895, 9.073, 20.722], [7.395, 5.579, 22.302], [1.95, 7.769, 15.43], [6.013, 8.926, 18.573], [3.296, 7.336, 22.732], [1.105, 2.14, 18.487], [7.442, 3.879, 18.692], [4.98, 2.107, 17.076], [5.276, 0.302, 19.03], [6.143, 9.076, 20.718], [6.103, 7.33, 22.676], [3.683, 3.846, 17.282], [2.344, 5.334, 16.774], [6.098, 3.833, 22.674], [2.144, 5.585, 22.305], [10.187, 0.286, 18.979], [0.891, 2.078, 20.718], [7.827, 3.492, 15.542], [8.827, 3.9, 17.22], [6.142, 5.58, 20.717], [2.282, 0.159, 18.424], [0.893, 5.578, 20.72], [2.225, 3.859, 18.81], [10.048, 5.601, 17.102], [3.29, 0.336, 22.724], [8.864, 2.077, 20.91], [4.533, 8.919, 16.996], [0.853, 7.329, 22.681], [0.849, 0.334, 22.675], [7.812, 9.324, 17.592], [6.284, 5.641, 18.641], [4.942, 7.32, 19.151], [9.98, 0.328, 21.2], [5.671, 3.147, 13.014], [2.487, 3.222, 12.868], [6.203, 2.158, 14.892], [8.296, 6.772, 13.663], [4.997, 8.947, 14.931], [1.433, 4.682, 11.944], [4.157, 4.913, 13.351], [5.648, 5.673, 11.81], [4.567, 6.738, 14.843], [6.288, 3.271, 11.331], [4.858, 0.368, 15.113], [5.99, 5.541, 15.773], [9.704, 5.961, 10.703], [7.616, 1.597, 17.473], [10.23, 3.824, 19.016]]}, "structure_after_r2SCAN": {"cell_angstrom": [10.5, 10.5, 28.0], "elements": "Si O O Si O O Si O O O O O O O O O O O Si Si O Si O O O O Si Si O O Si O O Si Si O Si O Si Si O O O O Si Si O O O O O O O Si Si O O O Si Si Si O O Si O O O Si O O O Si O Hf Hf O Hf O O O Hf O O Hf O O O O O O Hf Hf Hf O O O O Hf O Hf Hf O O Hf Hf O O Hf O Hf Hf O Hf O Hf O Hf O O O O O Hf O O Hf O O O Hf O O O O O O O O O O O Hf O Hf O O Th Li Li Li Th O O Li O Li Li O O", "tags": "110110010111001001101111011001000100010100000111100100100011011010001010111222122112212221121211222211121221122221121111221122121121211221221112111111111111111", "positions_angstrom": [[4.103, 9.988, 11.514], [3.487, 6.764, 9.751], [6.627, 9.704, 5.411], [9.839, 0.849, 11.192], [8.142, -0.34, 14.911], [6.718, 4.893, 7.605], [4.509, 2.993, 8.318], [5.871, 2.933, 9.222], [7.6, 8.615, 7.703], [0.502, 1.074, 12.316], [3.502, 8.506, 11.85], [7.311, 9.495, 10.138], [5.556, 5.339, 5.268], [1.045, 4.351, 5.928], [4.183, 9.906, 9.9], [8.348, 3.036, 8.268], [1.243, 9.675, 5.542], [7.512, 4.542, 10.251], [8.512, 8.774, 14.15], [0.204, 8.68, 6.318], [2.371, 6.122, 12.044], [7.235, 9.934, 11.686], [3.157, 0.665, 12.072], [1.294, 7.982, 10.343], [4.457, 6.346, 7.387], [8.314, 0.666, 11.824], [2.647, 7.33, 11.033], [7.862, 9.688, 6.488], [9.864, 2.401, 6.231], [0.357, 4.544, 10.469], [4.021, 10.445, 8.428], [7.293, 3.114, 5.82], [2.915, 6.08, 5.295], [0.584, 3.109, 9.852], [3.371, 5.82, 8.45], [4.822, 3.277, 6.738], [7.117, 3.914, 8.849], [9.276, 7.729, 9.6], [1.555, 5.878, 6.184], [7.082, 5.924, 11.11], [3.652, 4.265, 8.868], [3.831, 10.454, 5.307], [1.917, 5.953, 7.765], [3.85, 1.557, 8.517], [6.113, 4.17, 6.266], [1.964, 1.794, 12.007], [6.84, 6.977, 9.849], [-0.327, 8.739, 16.513], [5.657, 10.285, 12.03], [1.891, 1.73, 6.16], [5.171, 9.845, 7.446], [1.87, 2.282, 10.458], [8.015, 0.734, 6.976], [0.844, 2.901, 6.665], [0.698, 8.681, 15.127], [9.223, 9.119, 5.81], [2.683, 10.059, 7.592], [0.941, 3.118, 8.278], [0.104, 8.698, 9.522], [7.721, 8.194, 9.27], [2.395, 0.167, 6.105], [10.133, 8.75, 13.889], [7.683, 8.796, 12.737], [8.362, 2.306, 6.797], [10.221, 10.063, 10.275], [4.749, 7.971, 5.388], [0.517, 7.113, 5.927], [4.431, 6.442, 5.773], [8.365, 6.156, 12.013], [0.293, 8.938, 7.925], [9.806, 2.136, 10.232], [5.069, 9.499, 5.847], [7.1, 5.346, 16.648], [5.73, 1.757, 18.369], [8.648, -0.047, 16.855], [3.136, 8.652, 20.61], [4.253, 6.904, 20.899], [5.618, -0.099, 22.371], [1.734, 7.003, 18.049], [3.134, 5.157, 20.611], [4.251, -0.098, 20.896], [1.703, 9.915, 15.271], [6.961, 6.888, 18.587], [6.917, 8.646, 22.0], [3.136, 1.655, 20.609], [9.715, 6.977, 18.691], [8.386, 5.15, 20.611], [5.662, 1.647, 20.413], [8.061, -0.104, 22.422], [8.149, 7.423, 14.993], [8.325, 6.92, 17.077], [1.668, 8.651, 22.004], [0.611, 5.136, 18.16], [2.812, 3.404, 22.423], [4.312, 3.564, 15.055], [4.449, 3.367, 18.758], [8.061, 3.395, 22.421], [4.251, 3.405, 20.897], [8.066, 6.898, 22.428], [6.913, 1.646, 21.997], [3.218, 0.031, 16.431], [9.735, 1.742, 16.754], [2.051, 1.777, 16.643], [1.665, 1.653, 21.999], [3.059, 6.67, 16.353], [0.369, 3.403, 22.373], [8.388, 8.646, 20.61], [0.664, 8.654, 18.389], [4.402, 5.211, 17.007], [9.505, 6.898, 20.902], [9.501, 3.398, 20.898], [0.416, 8.641, 20.42], [6.916, 5.147, 22.0], [1.542, 7.332, 15.182], [5.566, 8.503, 18.288], [2.817, 6.905, 22.43], [0.676, 1.706, 18.193], [6.977, 3.447, 18.375], [4.561, 1.712, 16.752], [4.804, -0.116, 18.705], [5.664, 8.644, 20.416], [5.624, 6.898, 22.373], [3.234, 3.427, 16.978], [1.909, 4.928, 16.496], [5.619, 3.401, 22.371], [1.665, 5.153, 22.003], [9.725, -0.153, 18.696], [0.412, 1.646, 20.415], [7.506, 3.074, 15.203], [8.4, 3.463, 16.925], [5.664, 5.148, 20.415], [1.834, -0.258, 18.154], [0.414, 5.147, 20.417], [1.765, 3.44, 18.516], [9.609, 5.173, 16.776], [2.812, -0.096, 22.421], [8.385, 1.646, 20.607], [4.075, 8.522, 16.75], [0.374, 6.898, 22.378], [0.37, -0.097, 22.372], [7.371, 8.897, 17.314], [5.844, 5.211, 18.356], [4.481, 6.904, 18.846], [9.502, -0.103, 20.898], [5.398, 2.89, 12.75], [2.221, 3.144, 12.848], [5.798, 1.77, 14.601], [8.304, 5.942, 13.812], [4.557, 8.484, 14.625], [1.168, 4.674, 12.071], [4.003, 4.697, 13.113], [5.71, 5.56, 11.844], [4.239, 6.43, 14.673], [6.302, 3.245, 11.273], [4.472, -0.065, 14.852], [5.54, 5.176, 15.559], [9.744, 5.977, 10.684], [7.167, 1.178, 17.152], [9.766, 3.408, 18.717]]}, "run_times": ["melt and quench of 2 cells with the learned potential PET-MAD, 64 runs (159 atoms): 2,558 to 6,768 s each on 4 vCPUs (AMD EPYC, Intel Xeon).", "r²SCAN relaxation, 128 runs (159 atoms): 116 to 1,027 s each on 16 vCPUs (AMD EPYC, Intel Xeon).", "HSE06 single point, 4 runs (159 atoms): 545 to 753 s each on 16 vCPUs (Intel Xeon)."]}